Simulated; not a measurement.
{"formula": "Cs3TlAu6S5", "space_group": "P31m", "property": "electric field gradients and quadrupole couplings", "method": {"name": "r²SCAN+rVV10", "program": "dft", "known_error": "These runs use's own PAW data, which differ from the ground state's."}, "notes": ["The gradients are for atoms at rest. Vzz is the tensor's principal value of largest size. A coupling is the size of eQVzz/h, for the isotope's tabulated quadrupole moment Q (Stone, IAEA, INDC(NDS)-0833, 2021). A site's number counts its element's sites in the structure's order.", "Spin–orbit coupling is left out, which can move the gradients at and beside Tl and Au. In our tests it moved some heavy elements' by next to nothing, and Bi's in Bi₂Se₃ by over half.", "We haven't compared a gradient at Tl with measurement, so the known error doesn't cover it.", "The remaining notes are on the crystal's structure and ground state.", "The gap in r²SCAN+rVV10 is typically 20 to 30% too narrow, by our tests."], "values": {"sites": {"Cs": {"Vzz_1e21_V_per_m2": 4.93, "asymmetry": 0.45, "isotope": "133Cs", "quadrupole_coupling_size_MHz": 0.409, "highest_NQR_line_MHz": 0.086}, "Tl": {"Vzz_1e21_V_per_m2": -9.56, "asymmetry": 0.0}, "Au": {"Vzz_1e21_V_per_m2": -53.6, "asymmetry": 0.08, "Vzz_axis": "towards a neighbouring S", "isotope": "197Au", "quadrupole_coupling_size_MHz": 709, "highest_NQR_line_MHz": 355}, "S1": {"Vzz_1e21_V_per_m2": -3.82, "asymmetry": 0.0, "isotope": "33S", "quadrupole_coupling_size_MHz": 6.41, "highest_NQR_line_MHz": 3.2}, "S2": {"Vzz_1e21_V_per_m2": -9.13, "asymmetry": 0.08, "isotope": "33S", "quadrupole_coupling_size_MHz": 15.3, "highest_NQR_line_MHz": 7.67}}}, "structure": {"cell": {"a": 10.064, "c": 5.349}, "sites": [["Cs", "3c", 0.3855, 0, 0], ["Tl", "1a", 0, 0, 0.4148], ["Au", "6d", 0.1702, 0.7191, 0.5159], ["S", "2b", "1/3", "2/3", 0.2861], ["S", "3c", 0.7597, 0, 0.7493]], "relaxed_in": "r²SCAN+rVV10", "starting_structure": "a calculated one, made by putting other elements into a structure from the Materials Project or the Crystallography Open Database and relaxing it with the learned potential PET-OMat"}, "ground_state": {"method": "r²SCAN+rVV10", "program": "dft", "energy_above_hull_meV_per_atom": 19, "magnetic_order": "none"}, "notes_on_the_results": {"notes": ["Among the atoms of Au, Vzz lies along 6 different directions.", "By Löwdin's projections in the DFT code, Au's d orbitals hold 9.65 electrons, and dxy + dx²−y² − (dxz + dyz)/2 − dz² is +0.24, with z along the axis of Vzz. These counts move charge from anions to cations, so they compare only between sites with like neighbours, and to about 0.03 electron. A positive imbalance makes Vzz more positive, but uneven p orbitals, which aren't counted, often outweigh it.", "The gradient at Au is less sure than the known error says. Those of linear gold(I) were 11 to 38% too small, and those of square-planar gold(III) up to 1.9 mm/s off, most of all where the measured one is near zero."]}, "run_times": {"this_property": ["r²SCAN+rVV10 single point with electric field gradients (15 atoms, 112 k-points): 57 s on 4 vCPUs (Intel Xeon).", "r²SCAN+rVV10 single point (15 atoms, 112 k-points): 36 s on 4 vCPUs (AMD EPYC).", "Together these used 6.2 vCPU-minutes."]}}